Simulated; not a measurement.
{"formula": "BaAu3Bi", "space_group": "C2/m", "property": "plasma frequency and Fermi velocity", "method": {"name": "r²SCAN+rVV10", "program": "The DFT code and BoltzTraP2 26.3.1", "known_error": "In our tests on 28 metals, its plasma frequencies missed the measured ones by 13% in the median and were mostly too high, most of all in the magnets Fe and FeSn, at 1.7 and 2.6 times the measured."}, "notes": ["BoltzTraP2 interpolated the bands from 4976 irreducible k-points. The sums over the Fermi surface are at 300 K, without spin–orbit coupling. The plasma frequency is Drude's, unscreened. All electrons are taken to have one mean free path λ, which isn't calculated. Correlations that make electrons heavier are left out."], "structure": {"cell": {"a": 12.359, "b": 6.638, "c": 6.319, "beta": 91.85}, "sites": [["Ba", "4i", 0.2491, 0, 0.2506], ["Au", "4g", 0, 0.221, 0], ["Au", "4i", 0.1508, 0, 0.7541], ["Au", "4i", 0.3658, 0, 0.7747], ["Bi", "4h", 0, 0.2501, 0.5]], "relaxed_in": "r²SCAN+rVV10", "starting_structure": "a calculated one from the Alexandria database"}, "values": {"plasma_frequency_eV": 3.9, "rms_fermi_velocity_1e5_m_per_s": 7.02, "resistivity_times_mean_free_path_1e-16_ohm_m2": 24.9, "lowest_plasma_frequency_eV": 1.81, "highest_plasma_frequency_eV": 5.0, "resistivity_times_mean_free_path_along_best_axis_1e-16_ohm_m2": 16.4, "resistivity_times_mean_free_path_along_worst_axis_1e-16_ohm_m2": 87.7}, "ground_state": {"method": "r²SCAN+rVV10", "program": "dft", "energy_above_hull_meV_per_atom": 74, "magnetic_order": "none"}, "notes_on_the_results": {"notes": ["The plasma frequency is 5.00 eV along c, 4.18 along b and 1.81 normal to the bc plane, with a root mean square of 3.90. On their own k-mesh, these sums have 0.31 states per eV and atom at the Fermi level.", "The resistivity times λ is 16.4 × 10⁻¹⁶ Ω m² along c, 20.9 along b and 87.7 normal to the bc plane, with a harmonic mean of 24.9."]}, "run_times": {"this_property": ["r²SCAN+rVV10 single point with band energies, 14 runs (10 atoms, 192 k-points): from 21 s (bands at 86 k-points) to 50 s (bands at 995 k-points) on 16 vCPUs (AMD EPYC), summing to 8.4 min.", "BoltzTraP2, band interpolation and Boltzmann transport, 4 runs (10 atoms, 6 bands): from 5 s (86 irreducible k-points) to 16 s (1,776 irreducible k-points) on 4 vCPUs (AMD EPYC), summing to 34 s.", "BoltzTraP2, band interpolation and Boltzmann transport (10 atoms, 6 bands, 4,976 irreducible k-points): 57 s on 32 vCPUs (AMD EPYC).", "Together these used 2.8 vCPU-hours."]}}